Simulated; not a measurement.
{"series": "Core levels of the products of the adsorption of HCHO on Si(100)", "what_changes": "how the surface is ended", "about": "These values are gathered from the members' own records, and the series may have further members that aren't given here. A pair of members is compared in the methods that have both. The methods disagree on it if two put it in opposite orders, each by more than any stated margin, and it's otherwise too close to tell if one is within that margin. Signs are counted likewise. A percentage is null where the mean size is within the margin. Agreement between methods doesn't show that they're right.", "quantities": [{"quantity": "O 1s binding energy from the clean face's vacuum level, in eV", "methods_and_checks": ["Plane-wave PAW DFT in VASP 6.6.1, as the difference of total energies with and without a core hole, corrected on a surface for the hole's periodic images. Each functional takes the same structure, which r²SCAN+rVV10 in our DFT code relaxed, mostly from a learned potential's proposal. Each element's binding energies are tied to one measured line, so the functionals' agreement on their size shows little, and it's their changes between members that test them. The runs have a frozen core, and on our test molecules r²SCAN's 2p shifts of Al, Si, P and S were on average 6 to 7% larger than all-electron PySCF's, by up to 0.6 eV, and some metals' were off by as large a share or more. A small shift whose initial- and final-state parts nearly cancel can be off by a larger one. A member with unlike atoms of an element gives the sort that its note names. Unless the quantity names an element, that atom can be of another element from one member to the next, as the one that binds comes first. Outside metals each face has its own zero, its vacuum level, so a change of binding energy between faces includes that of their potentials, and spectra wouldn't show it as it stands. Members can differ in their site and coverage, and their own records have the known errors."], "members": [{"member": "Si(100)-(2×1), with one Cl on each dimer atom", "note": "1s of O in CH2O, bonded to C, and to Si of the surface", "r²SCAN": 537.36, "HSE06": 537.35, "PBEsol": 537.39}, {"member": "Si(100)-(2×1), with one H on each dimer atom", "note": "1s of O in CH3O, bonded to C, and to Si of the surface", "r²SCAN": 536.39, "HSE06": 536.33, "PBEsol": 536.45}, {"member": "Si(100)-(2×1), with one OH and one H on each dimer, and every OH on the same side of the row", "note": "1s of O in CH2O, bonded to C, and to Si of the surface", "r²SCAN": 536.28, "HSE06": 536.23, "PBEsol": 536.33}], "agreement": {"margin": 0.1, "all methods": {"on_each_member's_sign": {"agree": 3, "disagree": 0}, "on_each_pair's_order": {"agree": 2, "disagree": 0, "too_close_to_tell": 1}}, "HSE06 against r²SCAN": {"on_each_member's_sign": {"agree": 3, "disagree": 0}, "on_each_pair's_order": {"agree": 2, "disagree": 0, "too_close_to_tell": 1}, "mean_difference": -0.04, "mean_absolute_difference_as_percent_of_the_mean_size": 0.0, "mean_absolute_difference_in_changes_between_members_as_percent_of_their_mean_size": 4.6}, "PBEsol against r²SCAN": {"on_each_member's_sign": {"agree": 3, "disagree": 0}, "on_each_pair's_order": {"agree": 3, "disagree": 0}, "mean_difference": 0.0467, "mean_absolute_difference_as_percent_of_the_mean_size": 0.0, "mean_absolute_difference_in_changes_between_members_as_percent_of_their_mean_size": 2.8}}}, {"quantity": "shift from free HCHO's O bonded to C, in eV", "methods_and_checks": ["Plane-wave PAW DFT in VASP 6.6.1, as the difference of total energies with and without a core hole, corrected on a surface for the hole's periodic images. Each functional takes the same structure, which r²SCAN+rVV10 in our DFT code relaxed, mostly from a learned potential's proposal. Each element's binding energies are tied to one measured line, so the functionals' agreement on their size shows little, and it's their changes between members that test them. The runs have a frozen core, and on our test molecules r²SCAN's 2p shifts of Al, Si, P and S were on average 6 to 7% larger than all-electron PySCF's, by up to 0.6 eV, and some metals' were off by as large a share or more. A small shift whose initial- and final-state parts nearly cancel can be off by a larger one. A member with unlike atoms of an element gives the sort that its note names. Unless the quantity names an element, that atom can be of another element from one member to the next, as the one that binds comes first. Outside metals each face has its own zero, its vacuum level, so a change of binding energy between faces includes that of their potentials, and spectra wouldn't show it as it stands. Members can differ in their site and coverage, and their own records have the known errors."], "members": [{"member": "Si(100)-(2×1), with one Cl on each dimer atom", "note": "1s of O in CH2O, bonded to C, and to Si of the surface; counted from free HCHO's O bonded to C", "r²SCAN": -2.09, "HSE06": -2.08, "PBEsol": -2.22}, {"member": "Si(100)-(2×1), with one H on each dimer atom", "note": "1s of O in CH3O, bonded to C, and to Si of the surface; counted from free HCHO's O bonded to C", "r²SCAN": -3.05, "HSE06": -3.1, "PBEsol": -3.16}, {"member": "Si(100)-(2×1), with one OH and one H on each dimer, and every OH on the same side of the row", "note": "1s of O in CH2O, bonded to C, and to Si of the surface; counted from free HCHO's O bonded to C", "r²SCAN": -3.17, "HSE06": -3.2, "PBEsol": -3.28}], "agreement": {"margin": 0.1, "all methods": {"on_each_member's_sign": {"agree": 3, "disagree": 0}, "on_each_pair's_order": {"agree": 2, "disagree": 0, "too_close_to_tell": 1}}, "HSE06 against r²SCAN": {"on_each_member's_sign": {"agree": 3, "disagree": 0}, "on_each_pair's_order": {"agree": 2, "disagree": 0, "too_close_to_tell": 1}, "mean_difference": -0.0233, "mean_absolute_difference_as_percent_of_the_mean_size": 1.1, "mean_absolute_difference_in_changes_between_members_as_percent_of_their_mean_size": 5.6}, "PBEsol against r²SCAN": {"on_each_member's_sign": {"agree": 3, "disagree": 0}, "on_each_pair's_order": {"agree": 3, "disagree": 0}, "mean_difference": -0.117, "mean_absolute_difference_as_percent_of_the_mean_size": 4.2, "mean_absolute_difference_in_changes_between_members_as_percent_of_their_mean_size": 1.9}}}, {"quantity": "C 1s binding energy from the clean face's vacuum level, in eV", "methods_and_checks": ["Plane-wave PAW DFT in VASP 6.6.1, as the difference of total energies with and without a core hole, corrected on a surface for the hole's periodic images. Each functional takes the same structure, which r²SCAN+rVV10 in our DFT code relaxed, mostly from a learned potential's proposal. Each element's binding energies are tied to one measured line, so the functionals' agreement on their size shows little, and it's their changes between members that test them. The runs have a frozen core, and on our test molecules r²SCAN's 2p shifts of Al, Si, P and S were on average 6 to 7% larger than all-electron PySCF's, by up to 0.6 eV, and some metals' were off by as large a share or more. A small shift whose initial- and final-state parts nearly cancel can be off by a larger one. A member with unlike atoms of an element gives the sort that its note names. Unless the quantity names an element, that atom can be of another element from one member to the next, as the one that binds comes first. Outside metals each face has its own zero, its vacuum level, so a change of binding energy between faces includes that of their potentials, and spectra wouldn't show it as it stands. Members can differ in their site and coverage, and their own records have the known errors."], "members": [{"member": "Si(100)-(2×1), with one Cl on each dimer atom", "note": "1s of C in CH2O, bonded to 2 H and O, and to Si of the surface", "r²SCAN": 290.92, "HSE06": 291.0, "PBEsol": 290.87}, {"member": "Si(100)-(2×1), with one H on each dimer atom", "note": "1s of C in CH3O, bonded to 3 H and O", "r²SCAN": 290.9, "HSE06": 290.9, "PBEsol": 290.79}, {"member": "Si(100)-(2×1), with one OH and one H on each dimer, and every OH on the same side of the row", "note": "1s of C in CH2O, bonded to 2 H and O, and to Si of the surface", "r²SCAN": 290.18, "HSE06": 290.23, "PBEsol": 290.16}], "agreement": {"margin": 0.1, "all methods": {"on_each_member's_sign": {"agree": 3, "disagree": 0}, "on_each_pair's_order": {"agree": 2, "disagree": 0, "too_close_to_tell": 1}}, "HSE06 against r²SCAN": {"on_each_member's_sign": {"agree": 3, "disagree": 0}, "on_each_pair's_order": {"agree": 2, "disagree": 0, "too_close_to_tell": 1}, "mean_difference": 0.0433, "mean_absolute_difference_as_percent_of_the_mean_size": 0.0, "mean_absolute_difference_in_changes_between_members_as_percent_of_their_mean_size": 10.8}, "PBEsol against r²SCAN": {"on_each_member's_sign": {"agree": 3, "disagree": 0}, "on_each_pair's_order": {"agree": 2, "disagree": 0, "too_close_to_tell": 1}, "mean_difference": -0.06, "mean_absolute_difference_as_percent_of_the_mean_size": 0.0, "mean_absolute_difference_in_changes_between_members_as_percent_of_their_mean_size": 12.2}}}, {"quantity": "shift from free HCHO's C bonded to 2 H and O, in eV", "methods_and_checks": ["Plane-wave PAW DFT in VASP 6.6.1, as the difference of total energies with and without a core hole, corrected on a surface for the hole's periodic images. Each functional takes the same structure, which r²SCAN+rVV10 in our DFT code relaxed, mostly from a learned potential's proposal. Each element's binding energies are tied to one measured line, so the functionals' agreement on their size shows little, and it's their changes between members that test them. The runs have a frozen core, and on our test molecules r²SCAN's 2p shifts of Al, Si, P and S were on average 6 to 7% larger than all-electron PySCF's, by up to 0.6 eV, and some metals' were off by as large a share or more. A small shift whose initial- and final-state parts nearly cancel can be off by a larger one. A member with unlike atoms of an element gives the sort that its note names. Unless the quantity names an element, that atom can be of another element from one member to the next, as the one that binds comes first. Outside metals each face has its own zero, its vacuum level, so a change of binding energy between faces includes that of their potentials, and spectra wouldn't show it as it stands. Members can differ in their site and coverage, and their own records have the known errors."], "members": [{"member": "Si(100)-(2×1), with one Cl on each dimer atom", "note": "1s of C in CH2O, bonded to 2 H and O, and to Si of the surface; counted from free HCHO's C bonded to 2 H and O", "r²SCAN": -3.71, "HSE06": -3.67, "PBEsol": -3.72}, {"member": "Si(100)-(2×1), with one H on each dimer atom", "note": "1s of C in CH3O, bonded to 3 H and O; counted from free HCHO's C bonded to 2 H and O", "r²SCAN": -3.74, "HSE06": -3.77, "PBEsol": -3.8}, {"member": "Si(100)-(2×1), with one OH and one H on each dimer, and every OH on the same side of the row", "note": "1s of C in CH2O, bonded to 2 H and O, and to Si of the surface; counted from free HCHO's C bonded to 2 H and O", "r²SCAN": -4.45, "HSE06": -4.44, "PBEsol": -4.43}], "agreement": {"margin": 0.1, "all methods": {"on_each_member's_sign": {"agree": 3, "disagree": 0}, "on_each_pair's_order": {"agree": 2, "disagree": 0, "too_close_to_tell": 1}}, "HSE06 against r²SCAN": {"on_each_member's_sign": {"agree": 3, "disagree": 0}, "on_each_pair's_order": {"agree": 2, "disagree": 0, "too_close_to_tell": 1}, "mean_difference": 0.00667, "mean_absolute_difference_as_percent_of_the_mean_size": 0.7, "mean_absolute_difference_in_changes_between_members_as_percent_of_their_mean_size": 9.5}, "PBEsol against r²SCAN": {"on_each_member's_sign": {"agree": 3, "disagree": 0}, "on_each_pair's_order": {"agree": 2, "disagree": 0, "too_close_to_tell": 1}, "mean_difference": -0.0167, "mean_absolute_difference_as_percent_of_the_mean_size": 0.8, "mean_absolute_difference_in_changes_between_members_as_percent_of_their_mean_size": 10.8}}}, {"quantity": "shift from the substrate's own line, of a surface atom that the species has changed, in eV", "methods_and_checks": ["Plane-wave PAW DFT in VASP 6.6.1, as the difference of total energies with and without a core hole, corrected on a surface for the hole's periodic images. Each functional takes the same structure, which r²SCAN+rVV10 in our DFT code relaxed, mostly from a learned potential's proposal. Each element's binding energies are tied to one measured line, so the functionals' agreement on their size shows little, and it's their changes between members that test them. The runs have a frozen core, and on our test molecules r²SCAN's 2p shifts of Al, Si, P and S were on average 6 to 7% larger than all-electron PySCF's, by up to 0.6 eV, and some metals' were off by as large a share or more. A small shift whose initial- and final-state parts nearly cancel can be off by a larger one. A member with unlike atoms of an element gives the sort that its note names. Unless the quantity names an element, that atom can be of another element from one member to the next, as the one that binds comes first. Outside metals each face has its own zero, its vacuum level, so a change of binding energy between faces includes that of their potentials, and spectra wouldn't show it as it stands. Members can differ in their site and coverage, and their own records have the known errors."], "members": [{"member": "Si(100)-(2×1), with one Cl on each dimer atom", "note": "2p3/2 of surface Si bonded to Cl and 2 Si, and to O of the species", "r²SCAN": 1.52, "HSE06": 1.51, "PBEsol": 1.35}, {"member": "Si(100)-(2×1), with one H on each dimer atom", "note": "2p3/2 of surface Si bonded to 3 Si, and to O of the species", "r²SCAN": 0.83, "HSE06": 0.83, "PBEsol": 0.74}, {"member": "Si(100)-(2×1), with one OH and one H on each dimer, and every OH on the same side of the row", "note": "2p3/2 of surface Si bonded to O and 2 Si, and to O of the species", "r²SCAN": 1.69, "HSE06": 1.66, "PBEsol": 1.5}], "agreement": {"margin": 0.1, "all methods": {"on_each_member's_sign": {"agree": 3, "disagree": 0}, "on_each_pair's_order": {"agree": 3, "disagree": 0}}, "HSE06 against r²SCAN": {"on_each_member's_sign": {"agree": 3, "disagree": 0}, "on_each_pair's_order": {"agree": 3, "disagree": 0}, "mean_difference": -0.0133, "mean_absolute_difference_as_percent_of_the_mean_size": 1.0, "mean_absolute_difference_in_changes_between_members_as_percent_of_their_mean_size": 3.5}, "PBEsol against r²SCAN": {"on_each_member's_sign": {"agree": 3, "disagree": 0}, "on_each_pair's_order": {"agree": 3, "disagree": 0}, "mean_difference": -0.15, "mean_absolute_difference_as_percent_of_the_mean_size": 11.1, "mean_absolute_difference_in_changes_between_members_as_percent_of_their_mean_size": 11.6}}}]}